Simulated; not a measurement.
{"material": "I4/mcm V₅Si₃(100) on Pm-3m RuAl(100)", "family": "joints between two conductors", "design": {"substrate": "RuAl", "film": "V5Si3", "fit": 1}, "method": "One abrupt interface between two stoichiometric slabs in vacuum, at 0 K, with the film strained to the substrate. Indices are on the axes of each space group's standard setting. Each crystal was relaxed beforehand in r²SCAN+rVV10 in VASP. The learned potential PET-MAD ranked its faces and endings, and with D3 chose the arrangement, and but for magnetic metals and some other magnets set the film's thinning and inner displacements and each slab's far face, which DFT holds as they are. r²SCAN+rVV10 in our DFT code (PAW, 480 eV, dipole correction) relaxed up to 6 Å on each side of the interface, and the same atoms of each slab alone, for up to three pairs of endings. The values are those of the pair with the highest work of separation less the cost of its two cuts, which is the potential's less what the bare slabs gain in DFT.", "check_against_measurements": {"summary": "The works were compared with published values for 30 pairs. The 6 pairs of solid elements, whose values rest on estimated surface energies, were 0.27 J/m² off (root mean square), but the 24 of a metal on a carbide, nitride or boride, mostly measured as liquid drops and then raised by 28% (the median by which the solid metals' calculated surface energies exceed their liquids' measured surface tensions), were 1.3 J/m² too high on average, and their differences hardly beat predicting none (1.15 against 1.26 J/m²). The work functions of 41 faces, nearly all of elements, were 0.31 eV off, and 0.11 eV too low on average. Works between other compounds, and the distance, are unchecked. About a fifth of the library was added after this comparison: most of its magnets, ordered alloys and semimetals, every crystal of over 24 atoms, and those with Pr, Nd or a noble gas.", "properties": {"work of separation": {"bar": "missed, with an error in a change of 1.18 J/m², against a bar of 0.45 and 1.44 for predicting no change", "least_change_taken_as_resolved": "1.45 J/m²"}, "contact potential": {"bar": "missed, with an error in a change of 0.41 eV, against a bar of 0.30 and 0.82 for predicting no change", "least_change_taken_as_resolved": "0.45 eV"}}}, "warnings": ["Nothing tests how far the two crystals would react in time, or whether this interface could be grown. Other faces, endings or oxygen contents can give very different values."], "substrate": {"formula": "RuAl", "space_group": "Pm-3m", "lattice_lengths_A": [2.979, 2.979, 2.979], "face": "(100)", "cells_in_the_ending": 1, "outer_planes_before_relaxing": "Ru, Al at 1.5 Å, Ru at 3.0 Å", "on_the_relaxed_bare_face": "each element's outermost atom lies at a depth of 0.0 Å for Ru and 1.5 Å for Al", "bare_work_function_eV": 4.64}, "film": {"formula": "V5Si3", "space_group": "I4/mcm", "lattice_lengths_A": [9.34, 9.34, 4.69], "face": "(100)", "cells_in_the_ending": 1, "outer_planes_before_relaxing": "V₂, V₂ at 0.5 Å, Si₂ at 1.0 Å, V₂ at 1.9 Å", "on_the_relaxed_bare_face": "each element's outermost atom lies at a depth of 0.0 Å for V and 0.7 Å for Si", "note": "The lattice lengths are the unstrained crystal's, and the bare levels the strained film's.", "bare_work_function_eV": 3.76}, "fit": "2 cells of V₅Si₃(100) on 10 of RuAl(100), with [001] along [013], in 88.7 Å² and 176 atoms; the film is strained by +0.9% and +0.4% in the plane and −0.2% along its normal", "values": {"work_of_separation_J_per_m2": 6.17, "shortest_distance_across_A": 2.12, "contact_potential_eV": -0.89}, "standard_errors": {}, "definitions": {"work_of_separation_J_per_m2": "The energy to part the interface into two relaxed slabs, with the film still strained.", "shortest_distance_across_A": "The shortest distance between an atom of the substrate and one of the film.", "contact_potential_eV": "The film's work function less the substrate's, on the bare faces that join."}, "search": ["the learned potential PET-MAD, with D3's dispersion, relaxed 48 placings of 6 pairs of endings, and has a work of separation of 6.50 J/m² for this one", "RuAl ends, before relaxing and in one cell of its face, in Ru, Al at 1.5 Å, Ru at 3.0 Å", "V₅Si₃ ends, before relaxing and in one cell of its face, in V₂, V₂ at 0.5 Å, Si₂ at 1.0 Å, V₂ at 1.9 Å"], "other_endings": ["in the same DFT with V₅Si₃ ending in Si₂, V₂ at 0.9 Å, V₂Si₂ at 1.6 Å, V₂ at 2.2 Å, which ranks 0.46 J/m² behind: contact potential +0.23 eV and work of separation 5.74 J/m², with a bare work function of 4.88 eV for V₅Si₃ and Si–Ru nearest across (its joined cell's furthest atom, of Si, moved 1.06 Å)", "in the same DFT with V₅Si₃ ending in V₂, Si₂ at 1.0 Å, V₂ at 1.9 Å, V₂Si₂ at 2.6 Å, which ranks 0.96 J/m² behind: contact potential −1.02 eV and work of separation 5.08 J/m², with a bare work function of 3.63 eV for V₅Si₃ and Si–Ru nearest across (its joined cell's furthest atom, of Ru, moved 2.67 Å; less sure, for a rearranged joined cell and the start of a reaction or of mixing)"], "bonding": "shortest distance across 2.12 Å (V–Ru, the film's atom first); contacts within 1.17 times their covalent radii and 0.7 Å of both atoms' shortest: V–Ru 27.1 per nm² at 2.12–3.07 Å, Si–Ru 9.0 per nm² at 2.49–2.69 Å", "structure": {"cell_A": [[2.979, 8.936, 0.0], [-8.936, 2.979, 0.0], [0.0, 0.0, 38.4]], "symbols": "Al Ru Al Ru Al Ru Al Ru Al Ru Al Ru Al Ru Al Ru Al Ru Al Ru Al Ru Al Ru Al Ru Al Ru Al Ru Al Ru Al Ru Al Ru Al Ru Al Ru Al Ru Al Ru Al Ru Al Ru Al Ru Al Ru Al Ru Al Ru Al Ru Al Ru Al Ru Al Ru Al Ru Al Ru Al Ru Al Ru Al Ru Al Ru Al Ru Al Ru Si Si V V V V Si Si V V Si Si V V V V Si Si V V V V Si Si V V Si Si V V V V Si Si V V V V Si Si V V Si Si V V V V Si Si V V V V Si Si V V Si Si V V V V Si Si V V V V Si Si V V Si Si V V V V Si Si V V V V Si Si V V Si Si V V V V", "substrate_atoms": 80, "positions_from_the_learned_potential_A": [[-4.47, 4.47, 6.88], [-5.96, 2.98, 8.14], [-4.47, 4.47, 9.7], [-5.96, 2.98, 11.15], [-4.46, 4.48, 12.63], [-5.96, 2.99, 14.08], [-4.51, 4.49, 15.62], [-6.1, 3.04, 17.15], [-4.47, 7.45, 6.88], [-5.96, 5.96, 8.14], [-4.47, 7.45, 9.7], [-5.96, 5.96, 11.15], [-4.47, 7.44, 12.63], [-5.95, 5.98, 14.14], [-4.43, 7.43, 15.62], [-6.06, 6.15, 17.2], [-4.47, 10.43, 6.88], [-5.96, 8.93, 8.14], [-4.47, 10.42, 9.7], [-5.96, 8.94, 11.15], [-4.47, 10.43, 12.61], [-5.94, 8.94, 14.13], [-4.38, 10.31, 15.49], [-5.87, 8.93, 17.28], [-1.49, 4.47, 6.88], [-2.98, 2.98, 8.14], [-1.49, 4.47, 9.7], [-2.98, 2.98, 11.15], [-1.5, 4.47, 12.63], [-3.0, 2.97, 14.13], [-1.51, 4.36, 15.49], [-3.08, 3.0, 17.29], [-1.49, 7.45, 6.88], [-2.98, 5.96, 8.14], [-1.49, 7.45, 9.7], [-2.98, 5.96, 11.15], [-1.49, 7.44, 12.62], [-2.99, 5.94, 14.14], [-1.54, 7.48, 15.46], [-2.87, 5.77, 17.19], [-4.47, 1.49, 6.88], [-2.98, 8.93, 8.14], [-4.47, 1.49, 9.7], [-2.98, 8.94, 11.15], [-1.48, 10.42, 12.61], [-2.98, 8.92, 14.08], [-4.56, 1.6, 15.49], [-2.84, 8.87, 17.15], [-7.45, 4.47, 6.88], [-5.96, 11.91, 8.14], [-7.45, 4.47, 9.7], [-5.96, 11.91, 11.15], [-7.45, 4.47, 12.62], [-5.95, 11.89, 14.15], [-7.4, 4.44, 15.45], [-5.71, 11.63, 17.1], [-7.45, 7.45, 6.88], [0.0, 2.98, 8.14], [-7.45, 7.45, 9.7], [0.0, 2.98, 11.15], [-7.44, 7.45, 12.63], [0.0, 2.96, 14.11], [1.51, 4.57, 15.49], [0.21, 2.92, 16.94], [1.49, 7.45, 6.88], [0.0, 5.96, 8.14], [1.49, 7.45, 9.7], [0.0, 5.96, 11.15], [1.49, 7.46, 12.64], [-0.0, 5.97, 14.1], [1.47, 7.47, 15.58], [-0.21, 6.01, 16.94], [-1.49, 1.49, 6.88], [0.0, 8.93, 8.14], [-1.49, 1.49, 9.7], [0.0, 8.94, 11.15], [-1.49, 1.48, 12.64], [-0.0, 8.96, 14.15], [-1.48, 1.47, 15.59], [-0.26, 9.23, 17.11], [-1.97, 3.89, 31.52], [-8.46, 3.57, 31.52], [-6.95, 5.55, 30.81], [-3.48, 1.91, 30.81], [1.49, 8.94, 30.1], [-0.74, 2.24, 30.1], [-2.98, 10.43, 30.27], [-5.21, 3.73, 30.27], [-2.91, 4.2, 29.32], [-7.52, 3.25, 29.33], [-7.83, 5.84, 28.56], [-2.6, 1.61, 28.56], [-5.48, 5.06, 28.07], [-4.94, 2.39, 28.07], [-0.43, 0.89, 27.54], [-1.05, 3.58, 27.54], [-7.05, 3.1, 26.98], [-3.37, 4.35, 26.97], [-3.12, 1.78, 26.15], [-7.3, 5.66, 26.15], [-5.21, 3.72, 25.46], [-2.98, 10.43, 25.46], [-0.74, 2.23, 25.46], [1.49, 8.94, 25.46], [-8.05, 3.43, 24.77], [-2.38, 4.02, 24.77], [-4.1, 2.11, 23.91], [-6.32, 5.34, 23.91], [-1.78, 1.34, 23.37], [0.3, 3.13, 23.36], [-4.17, 4.63, 22.91], [-6.25, 2.86, 22.95], [-1.86, 3.88, 22.34], [-8.54, 3.61, 22.32], [-6.8, 5.48, 21.53], [-3.56, 1.92, 21.55], [1.49, 8.94, 20.82], [-0.75, 2.25, 20.82], [-2.98, 10.43, 20.95], [-5.18, 3.69, 20.85], [-2.88, 4.2, 20.09], [-7.5, 3.29, 20.0], [-7.68, 5.73, 19.21], [-2.66, 1.6, 19.32], [-5.16, 4.74, 18.64], [-4.89, 2.12, 18.87], [-0.54, 1.15, 18.48], [-1.19, 3.83, 18.45], [-0.48, 8.35, 31.52], [-6.97, 8.04, 31.52], [-5.46, 10.02, 30.81], [-1.99, 6.38, 30.81], [0.0, 4.47, 30.1], [0.75, 6.71, 30.1], [-4.47, 5.96, 30.27], [-3.72, 8.2, 30.27], [-1.42, 8.67, 29.32], [-6.03, 7.72, 29.33], [-6.34, 10.3, 28.56], [-1.11, 6.08, 28.56], [-3.99, 9.53, 28.07], [-3.45, 6.86, 28.07], [1.06, 5.36, 27.54], [0.44, 8.05, 27.54], [-5.56, 7.56, 26.98], [-1.88, 8.82, 26.97], [-1.63, 6.25, 26.15], [-5.81, 10.13, 26.15], [-3.72, 8.19, 25.46], [-4.47, 5.96, 25.46], [0.75, 6.7, 25.46], [0.0, 4.47, 25.46], [-6.56, 7.9, 24.77], [-0.89, 8.49, 24.77], [-2.61, 6.58, 23.91], [-4.83, 9.8, 23.91], [-0.3, 5.82, 23.36], [1.78, 7.6, 23.37], [-2.68, 9.06, 22.95], [-4.77, 7.28, 22.91], [-0.39, 8.31, 22.32], [-7.08, 8.04, 22.33], [-5.37, 10.0, 21.55], [-2.13, 6.44, 21.52], [0.0, 4.47, 20.76], [0.75, 6.69, 20.82], [-4.47, 5.96, 20.78], [-3.76, 8.23, 20.86], [-1.44, 8.63, 20.0], [-6.04, 7.71, 20.08], [-6.27, 10.32, 19.32], [-1.25, 6.19, 19.21], [-4.05, 9.79, 18.87], [-3.74, 7.16, 18.67], [1.19, 5.11, 18.46], [0.55, 7.79, 18.46]], "relaxed_positions_A": [[-4.47, 4.47, 6.88], [-5.96, 2.98, 8.14], [-4.47, 4.47, 9.7], [-5.96, 2.98, 11.15], [-4.45, 4.49, 12.63], [-5.95, 3.01, 14.07], [-4.5, 4.48, 15.64], [-6.07, 3.04, 17.14], [-4.47, 7.45, 6.88], [-5.96, 5.96, 8.14], [-4.47, 7.45, 9.7], [-5.96, 5.96, 11.15], [-4.48, 7.43, 12.63], [-5.94, 5.98, 14.17], [-4.44, 7.43, 15.64], [-6.07, 6.18, 17.23], [-4.47, 10.43, 6.88], [-5.96, 8.93, 8.14], [-4.47, 10.42, 9.7], [-5.96, 8.94, 11.15], [-4.48, 10.43, 12.61], [-5.94, 8.95, 14.14], [-4.36, 10.32, 15.47], [-5.85, 8.95, 17.33], [-1.49, 4.47, 6.88], [-2.98, 2.98, 8.14], [-1.49, 4.47, 9.7], [-2.98, 2.98, 11.15], [-1.49, 4.47, 12.63], [-3.0, 2.97, 14.14], [-1.52, 4.35, 15.5], [-3.09, 2.96, 17.33], [-1.49, 7.45, 6.88], [-2.98, 5.96, 8.14], [-1.49, 7.45, 9.7], [-2.98, 5.96, 11.15], [-1.48, 7.44, 12.62], [-2.99, 5.94, 14.17], [-1.54, 7.48, 15.47], [-2.86, 5.74, 17.23], [-4.47, 1.49, 6.88], [-2.98, 8.93, 8.14], [-4.47, 1.49, 9.7], [-2.98, 8.94, 11.15], [-1.48, 10.42, 12.61], [-2.98, 8.91, 14.07], [-4.58, 1.6, 15.47], [-2.87, 8.87, 17.14], [-7.45, 4.47, 6.88], [-5.96, 11.91, 8.14], [-7.45, 4.47, 9.7], [-5.96, 11.91, 11.15], [-7.46, 4.48, 12.62], [-5.96, 11.89, 14.17], [-7.39, 4.43, 15.47], [-5.64, 11.63, 17.14], [-7.45, 7.45, 6.88], [0.0, 2.98, 8.14], [-7.45, 7.45, 9.7], [0.0, 2.98, 11.15], [-7.44, 7.45, 12.63], [0.0, 2.96, 14.14], [1.52, 4.59, 15.5], [0.21, 2.93, 16.96], [1.49, 7.45, 6.88], [0.0, 5.96, 8.14], [1.49, 7.45, 9.7], [0.0, 5.96, 11.15], [1.49, 7.46, 12.64], [-0.0, 5.98, 14.14], [1.5, 7.49, 15.61], [-0.21, 6.0, 16.96], [-1.49, 1.49, 6.88], [0.0, 8.93, 8.14], [-1.49, 1.49, 9.7], [0.0, 8.94, 11.15], [-1.49, 1.48, 12.64], [-0.0, 8.96, 14.17], [-1.49, 1.45, 15.61], [-0.31, 9.23, 17.14], [-1.96, 3.89, 31.59], [-8.46, 3.57, 31.59], [-6.94, 5.55, 30.87], [-3.48, 1.91, 30.88], [1.49, 8.94, 30.17], [-0.74, 2.24, 30.17], [-2.97, 10.43, 30.34], [-5.21, 3.73, 30.34], [-2.9, 4.2, 29.39], [-7.52, 3.25, 29.4], [-7.82, 5.84, 28.63], [-2.6, 1.62, 28.63], [-5.48, 5.06, 28.14], [-4.94, 2.39, 28.14], [-0.43, 0.89, 27.61], [-1.05, 3.58, 27.61], [-7.05, 3.1, 27.04], [-3.37, 4.35, 27.04], [-3.12, 1.78, 26.22], [-7.3, 5.66, 26.22], [-5.21, 3.73, 25.53], [-2.98, 10.43, 25.53], [-0.74, 2.23, 25.53], [1.49, 8.94, 25.53], [-8.05, 3.43, 24.83], [-2.38, 4.02, 24.83], [-4.1, 2.11, 23.98], [-6.32, 5.34, 23.98], [-1.78, 1.34, 23.43], [0.29, 3.13, 23.42], [-4.18, 4.64, 22.97], [-6.24, 2.86, 22.99], [-1.87, 3.88, 22.4], [-8.54, 3.61, 22.37], [-6.81, 5.48, 21.58], [-3.56, 1.92, 21.62], [1.49, 8.94, 20.89], [-0.75, 2.26, 20.89], [-2.98, 10.43, 20.99], [-5.17, 3.68, 20.9], [-2.88, 4.22, 20.13], [-7.5, 3.27, 20.03], [-7.7, 5.7, 19.24], [-2.65, 1.62, 19.39], [-5.21, 4.76, 18.69], [-4.89, 2.13, 18.89], [-0.58, 1.14, 18.42], [-1.19, 3.83, 18.49], [-0.48, 8.36, 31.59], [-6.97, 8.04, 31.59], [-5.46, 10.02, 30.87], [-1.99, 6.38, 30.88], [0.0, 4.47, 30.17], [0.75, 6.71, 30.17], [-4.46, 5.96, 30.34], [-3.72, 8.2, 30.34], [-1.42, 8.67, 29.39], [-6.03, 7.72, 29.4], [-6.34, 10.31, 28.63], [-1.11, 6.08, 28.63], [-3.99, 9.53, 28.14], [-3.45, 6.86, 28.14], [1.06, 5.36, 27.61], [0.44, 8.05, 27.61], [-5.56, 7.57, 27.04], [-1.88, 8.82, 27.04], [-1.63, 6.25, 26.22], [-5.81, 10.13, 26.22], [-3.72, 8.19, 25.53], [-4.47, 5.96, 25.53], [0.75, 6.7, 25.53], [0.0, 4.47, 25.53], [-6.56, 7.9, 24.83], [-0.89, 8.49, 24.83], [-2.61, 6.58, 23.98], [-4.83, 9.81, 23.98], [-0.29, 5.81, 23.42], [1.78, 7.6, 23.43], [-2.69, 9.05, 22.99], [-4.76, 7.28, 22.97], [-0.39, 8.31, 22.37], [-7.07, 8.03, 22.4], [-5.37, 10.0, 21.62], [-2.12, 6.43, 21.58], [0.0, 4.47, 20.85], [0.76, 6.68, 20.89], [-4.47, 5.96, 20.83], [-3.76, 8.24, 20.9], [-1.44, 8.65, 20.03], [-6.06, 7.7, 20.13], [-6.28, 10.29, 19.39], [-1.24, 6.22, 19.24], [-4.04, 9.79, 18.89], [-3.73, 7.16, 18.69], [1.19, 5.11, 18.49], [0.58, 7.8, 18.42]], "largest_force_eV_per_A": 0.032}, "run_times": ["structure search with the learned potential PET-MAD and D3 (176 atoms): 574 s on 16 vCPUs (AMD EPYC).", "r²SCAN+rVV10 relaxation of a slab in our DFT code, 7 runs (80 to 176 atoms): 58 to 1,224 s each on 16 vCPUs (AMD EPYC, Intel Xeon).", "r²SCAN+rVV10 single point of a slab in our DFT code, 3 runs (176 atoms): 199 to 275 s each on 60 vCPUs (Intel Xeon).", "r²SCAN+rVV10 single point of a slab in our DFT code, 4 runs (80 to 96 atoms): 60 to 108 s each on 16 vCPUs (AMD EPYC, Intel Xeon)."]}